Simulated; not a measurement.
{"formula": "MnZrSe3", "space_group": "P2_1/m", "property": "infrared spectrum", "method": {"name": "r²SCAN+rVV10, from the harmonic vibrations at Γ and the Born charges, with those charges from Berry phases, and with the electronic permittivity in PBEsol+U (U = 3.9 eV on Mn)", "program": "dft", "known_error": "In our tests of r²SCAN on 200 measured infrared and Raman lines of 41 crystals, half of the frequencies were within 1.6% and nine in ten within 7%, soft ones worst, but no intensity was compared with a measurement; none of those tests was on a magnet."}, "notes": ["By symmetry, the optical modes are 10Ag + 5Bg, seen in Raman spectra alone; and 4Au + 8Bu, seen in infrared spectra alone.", "Only a few kinds of bond are examined in naming a mode's motion, so it may also stretch others.", "The lines are at their harmonic, transverse frequencies. Stability away from Γ wasn't calculated. Intensities are areas, averaged over directions and for a mole of the formula as it's written. A relative one has the largest as 100, and is null where symmetry forbids the line. Brackets give the direction of the field that is absorbed. Only the main shares of the kinetic energy are given.", "The remaining notes are on the crystal's structure and ground state.", "A non-collinear magnetic order, of which none was calculated, may be lower.", "Without a U, the gap in r²SCAN+rVV10 of a compound with moments on an open d shell can be several times too narrow.", "r²SCAN+rVV10 can choose the wrong magnetic order, or give one to a crystal that really has none."], "caution": "Some of these results are doubtful; see the notes after them.", "structure": {"cell": {"a": 6.672, "b": 3.812, "c": 9.355, "beta": 101.24}, "sites": [["Mn", "2e", 0.2052, 0.25, 0.4767], ["Zr", "2e", 0.358, 0.25, 0.8348], ["Se", "2e", -0.0184, 0.25, 0.6782], ["Se", "2e", 0.5347, 0.25, 0.3462], ["Se", "2e", 0.7429, 0.25, -0.007]], "relaxed_in": "r²SCAN+rVV10", "starting_structure": "a calculated one from the Alexandria database"}, "values": {"infrared_active_lines": 12, "strongest_line_cm-1": 104, "its_intensity_km_per_mol": 886, "total_intensity_km_per_mol": 2797, "highest_polar_longitudinal_frequency_cm-1": 257, "lines": [{"frequency_cm-1": 50, "symmetry": "Au (∥ b)", "relative_intensity": 0, "raman_active": false, "kinetic_energy": "Se 45%, Mn 33%, Zr 23%"}, {"frequency_cm-1": 58, "symmetry": "Bg", "relative_intensity": null, "raman_active": true, "kinetic_energy": "Se 50%, Mn 47%"}, {"frequency_cm-1": 59, "symmetry": "Ag", "relative_intensity": null, "raman_active": true, "kinetic_energy": "Zr 47%, Se 43%"}, {"frequency_cm-1": 78, "symmetry": "Bg", "relative_intensity": null, "raman_active": true, "kinetic_energy": "Zr 68%, Se 26%"}, {"frequency_cm-1": 80, "symmetry": "Bu (⊥ b)", "relative_intensity": 8, "raman_active": false, "kinetic_energy": "Se 72%, Mn 16%"}, {"frequency_cm-1": 90, "symmetry": "Ag", "relative_intensity": null, "raman_active": true, "kinetic_energy": "Se 72%, Mn 26%"}, {"frequency_cm-1": 104, "symmetry": "Au (∥ b)", "relative_intensity": 100, "raman_active": false, "kinetic_energy": "Se 59%, Zr 38%", "motion": "stretches Zr–Se"}, {"frequency_cm-1": 110, "symmetry": "Ag", "relative_intensity": null, "raman_active": true, "kinetic_energy": "Se 64%, Mn 35%"}, {"frequency_cm-1": 114, "symmetry": "Bu (⊥ b)", "relative_intensity": 14, "raman_active": false, "kinetic_energy": "Se 60%, Zr 23%, Mn 17%"}, {"frequency_cm-1": 115, "symmetry": "Bg", "relative_intensity": null, "raman_active": true, "kinetic_energy": "Se 77%, Zr 21%", "motion": "stretches Zr–Se"}, {"frequency_cm-1": 126, "symmetry": "Bu (⊥ b)", "relative_intensity": 47, "raman_active": false, "kinetic_energy": "Se 49%, Mn 32%, Zr 19%", "motion": "stretches Mn–Se"}, {"frequency_cm-1": 128, "symmetry": "Ag", "relative_intensity": null, "raman_active": true, "kinetic_energy": "Se 61%, Zr 28%"}, {"frequency_cm-1": 147, "symmetry": "Au (∥ b)", "relative_intensity": 29, "raman_active": false, "kinetic_energy": "Se 84%, Zr 15%", "motion": "stretches Zr–Se"}, {"frequency_cm-1": 151, "symmetry": "Bu (⊥ b)", "relative_intensity": 34, "raman_active": false, "kinetic_energy": "Se 64%, Mn 31%", "motion": "stretches Mn–Se and Zr–Se"}, {"frequency_cm-1": 153, "symmetry": "Bg", "relative_intensity": null, "raman_active": true, "kinetic_energy": "Se 92%", "motion": "stretches Zr–Se"}, {"frequency_cm-1": 153, "symmetry": "Ag", "relative_intensity": null, "raman_active": true, "kinetic_energy": "Se 61%, Mn 32%", "motion": "stretches Mn–Se"}, {"frequency_cm-1": 161, "symmetry": "Ag", "relative_intensity": null, "raman_active": true, "kinetic_energy": "Se 78%, Mn 19%"}, {"frequency_cm-1": 174, "symmetry": "Bg", "relative_intensity": null, "raman_active": true, "kinetic_energy": "Se 55%, Mn 45%", "motion": "stretches Mn–Se"}, {"frequency_cm-1": 175, "symmetry": "Au (∥ b)", "relative_intensity": 8, "raman_active": false, "kinetic_energy": "Se 50%, Mn 49%", "motion": "stretches Mn–Se"}, {"frequency_cm-1": 179, "symmetry": "Bu (⊥ b)", "relative_intensity": 18, "raman_active": false, "kinetic_energy": "Se 80%, Mn 19%", "motion": "stretches Mn–Se and Zr–Se"}, {"frequency_cm-1": 187, "symmetry": "Ag", "relative_intensity": null, "raman_active": true, "kinetic_energy": "Se 62%, Mn 35%", "motion": "stretches Mn–Se"}, {"frequency_cm-1": 195, "symmetry": "Ag", "relative_intensity": null, "raman_active": true, "kinetic_energy": "Se 50%, Zr 31%, Mn 19%", "motion": "stretches Zr–Se"}, {"frequency_cm-1": 201, "symmetry": "Bu (⊥ b)", "relative_intensity": 36, "raman_active": false, "kinetic_energy": "Se 83%", "motion": "stretches Zr–Se"}, {"frequency_cm-1": 212, "symmetry": "Ag", "relative_intensity": null, "raman_active": true, "kinetic_energy": "Se 73%, Zr 17%", "motion": "stretches Zr–Se and Mn–Se"}, {"frequency_cm-1": 223, "symmetry": "Bu (⊥ b)", "relative_intensity": 13, "raman_active": false, "kinetic_energy": "Zr 36%, Se 36%, Mn 28%", "motion": "stretches Zr–Se and Mn–Se"}, {"frequency_cm-1": 242, "symmetry": "Bu (⊥ b)", "relative_intensity": 9, "raman_active": false, "kinetic_energy": "Zr 42%, Se 34%, Mn 23%", "motion": "stretches Zr–Se"}, {"frequency_cm-1": 260, "symmetry": "Ag", "relative_intensity": null, "raman_active": true, "kinetic_energy": "Zr 60%, Se 36%", "motion": "stretches Zr–Se"}]}, "ground_state": {"method": "r²SCAN+rVV10", "program": "dft", "energy_above_hull_meV_per_atom": 39, "magnetic_order": "antiferromagnetic"}, "notes_on_the_results": {"notes": ["HSE06 gave no electronic permittivity. The response to a field didn't converge with the k-points of our usual mesh, and no finer one was run. So PBEsol stood in for HSE06, with a U of 3.9 eV on Mn. In our tests PBEsol+U's value was 8 to 34% above HSE06's in seven magnets, and 81% in one with a narrow gap, so it doesn't compare well with another crystal's in HSE06.", "The Born charges, as means over directions and each element's atoms, are 2.59 for Mn, 6.08 for Zr and −2.89 for Se. A line's dipole needn't follow from the mean Born charges, since their principal values run from 3.17 to 7.54 for Zr and from −4.58 to −1.01 for Se.", "The remaining notes are on the crystal's structure and ground state.", "The crystal's relaxation moved far from the starting structure."]}, "run_times": {"this_property": ["r²SCAN+rVV10 finite-difference Γ-point phonons with their ground state (10 atoms, 168 k-points, spin-polarised): 9.8 min on 16 vCPUs (Intel Xeon).", "r²SCAN+rVV10 single point with Berry-phase polarisation, 21 runs (10 atoms, 240 k-points, spin-polarised): 17 to 74 s each on 16 vCPUs, summing to 16 min.", "HSE06 single point (10 atoms, 36 k-points, spin-polarised): 31 s on 16 vCPUs (AMD EPYC).", "HSE06 DFPT permittivity and Born charges with their ground state (10 atoms, 36 k-points, spin-polarised): 29 min on 32 vCPUs (Intel Xeon).", "PBEsol+U single point, 5 runs (10 atoms, spin-polarised): from 10 s (24 k-points, light settings) to 42 s (168 k-points) on 4 vCPUs, summing to 97 s.", "PBEsol+U search for the lowest filling of the orbitals, 2 runs (10 atoms, 12 k-points, spin-polarised, light settings): 10 to 12 s each on 4 vCPUs.", "PBEsol+U single point with band energies, 3 runs (10 atoms, 168 k-points, spin-polarised): from 22 s (bands at 54 k-points) to 59 s (bands at 181 k-points) on 16 vCPUs (Intel Xeon), summing to 1.8 min.", "PBEsol+U DFPT permittivity and Born charges with their ground state (10 atoms, 168 k-points, 420-point k-mesh for the density and further k-points of its own for the field's response, spin-polarised): 4.6 min on 32 vCPUs (Intel Xeon).", "Together these used 25 vCPU-hours."]}}